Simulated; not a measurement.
{"formula": "SrZnPoO5", "space_group": "C2/c", "property": "orbital make-up of the electronic states", "method": {"name": "r²SCAN, with Löwdin's projections of the states", "program": "our DFT code", "known_error": "In our tests on 61 crystals, our DFT code and VASP agreed within 0.05 eV on a centre and 1 point on a share nine times in ten, but another choice of orbitals often changes a share by 10 to 60% of itself, and typically moves a centre by 0.1 eV, or by 0.3 for an early metal's d and 0.7 for a metal's p."}, "notes": ["Our DFT code projects the states on free atoms' orbitals, made orthogonal by Löwdin's method, and our own script averages over energy, so counts and shares are approximate.", "A shell's centre is the mean energy of the middle 80% of its filled states, over all its element's atoms, and its marks are the means around their 10% and 90% points. Its count includes its share of the bonds, so a formally empty shell has one too.", "What a shell has below the lowest energy that is counted, as in the 2s bands of N, O and F, is left out, so its count can be short.", "In our tests against measurement (in arXiv:1505.05245 and arXiv:2007.11150), r²SCAN put the d states of Zn and Cd 1.6 to 3.2 eV too high.", "Energies are from the valence-band top, and states are counted down to −12 eV, or −17 for Zn 3d. A shell may have gaps between its marks, so its centre is a mean and needn't be a level. Weight in a distant band can pull a mark far out, and the centre too.", "The shares of the highest filled and the lowest empty state are means over any states that are degenerate with them. Those within 0.3 eV can differ, since a flatter band nearby can outweigh that state.", "The rest of the states lies in shells that aren't named, such as most elements' outer s, or in no orbital, as between the atoms. At the lowest empty state it is so large that the named shells are a poor description. Most metals' empty p shells aren't projected on, so their neighbours' counts and shares take in part of that weight.", "The empty d shell of Sr is projected on for the shares, and not for the counts.", "The d shell of Sr is wide enough to take in part of the neighbours' states, so its weight in the filled states can be too high.", "These states are calculated without spin–orbit coupling, which would split Po 6p.", "The remaining notes are on the crystal's structure and ground state.", "Nearly all the compounds of Po from which the hull is built are copies of like elements' compounds, so a missing competing phase is likelier than usual.", "The gap of an oxide of Zn, Cd, In or tetravalent Sn in r²SCAN is often half the real one."], "structure": {"cell": {"a": 6.974, "b": 9.584, "c": 7.723, "beta": 114.16}, "sites": [["Sr", "4e", 0, 0.3353, 0.25], ["Zn", "4e", 0, 0.6915, 0.25], ["Po", "4a", 0, 0, 0], ["O", "4e", 0, 0.0757, 0.25], ["O", "8f", 0.0998, 0.1979, 0.5941], ["O", "8f", 0.1944, 0.4462, 0.9193]], "relaxed_in": "r²SCAN", "starting_structure": "a guess, made by putting other elements into another crystal's structure, with its cell estimated from like compounds, by learned potentials and a fit to DFT's volumes"}, "values": {"filled_shells": {"Zn 3d": {"electrons_per_atom": 9.9, "centre_eV": -4.06, "lower_mark_eV": -5.1, "upper_mark_eV": -1.6}, "Po 6p": {"electrons_per_atom": 1.3, "centre_eV": -4.63, "lower_mark_eV": -6.0, "upper_mark_eV": -2.5}, "O 2p": {"electrons_per_atom": 5.1, "centre_eV": -1.87, "lower_mark_eV": -5.0, "upper_mark_eV": -0.4}}, "shares_within_0.3_eV_of_the_valence_band_top_percent": {"O 2p": 87, "Zn 3d": 10, "Sr 4d": 1, "the rest": 2}, "shares_within_0.3_eV_of_the_conduction_band_bottom_percent": {"O 2p": 59, "Zn 3d": 2, "the rest": 39}, "shares_of_the_highest_filled_state_percent": {"O 2p": 86, "Zn 3d": 11, "Sr 4d": 1, "the rest": 2}, "shares_of_the_lowest_empty_state_percent": {"O 2p": 56, "Zn 3d": 1, "the rest": 43}}, "ground_state": {"method": "r²SCAN", "program": "our DFT code", "energy_above_hull_meV_per_atom": 18, "magnetic_order": "none"}, "run_times": {"this_property": ["Our DFT code, r²SCAN single point with density of states, 2 runs (16 atoms, 100 k-points, 968-point k-mesh for the density of states): 41 to 59 s each on 16 vCPUs (Intel Xeon).", "Of these, the runs added for the analysis of the shells (methods run: r²SCAN) used 11 vCPU-minutes.", "Of these, the runs added for the analysis of the band edges (methods run: r²SCAN) used 16 vCPU-minutes.", "A calculation may also rest on runs that weren't added for it."]}}